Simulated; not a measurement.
{"formula": "Mg2Pt2Ga3", "space_group": "C2/m", "property": "relaxed structure and formation energy", "method": {"name": "r²SCAN", "program": "our DFT code", "known_error": "On alloys and other crystals with few anions or none in our tests, it missed measured formation enthalpies by 0.05 eV per atom and volumes by 1.5% on average. Its competing phases and elements may have used one too. Put on one zero, their energies agreed within 0.13 meV per atom in nine of ten, but about one magnetic run in fifty ended in another state."}, "notes": ["A learned potential took the relaxation's first steps, and DFT finished it. No distortion of lower symmetry was looked for, except any that an order of spins or orbitals brings, so the crystal may be unstable against one.", "The values with spin–orbit coupling rest on a further run, with no atom moved. All the others leave it out. In our tests on six compounds, our DFT code and VASP differed by 0.01 eV per atom on average in the coupling's effect on the formation energy.", "The hull is built from a list of measured and predicted phases of these elements, in the same method. Most of those were relaxed by a learned potential and then loosely by DFT, which in a few left the potential's cell as it was.", "In our tests the cohesive energies of 22 transition metals missed by 0.4 eV per atom on average, and a compound carries its elements' errors in proportion.", "The states at the Fermi level are averaged over about 0.1 eV.", "A label such as Ga1 counts that element's sites, in the structure's order.", "The formation energy is relative to hcp Mg, fcc Pt and α-Ga.", "Our list of phases has no other structure of this formula, so none was compared."], "structure": {"cell": {"a": 9.362, "b": 4.068, "c": 6.72, "beta": 111.13}, "sites": [["Mg", "4i", 0.3395, 0, 0.1996], ["Pt", "4i", 0.3672, 0, 0.7919], ["Ga", "2a", 0, 0, 0], ["Ga", "4i", 0.1289, 0, 0.4572]], "relaxed_in": "r²SCAN", "before_relaxation": {"source": "a calculated one from the Alexandria database", "space_group": "C2/m", "cell": {"a": 9.454, "b": 4.116, "c": 6.728, "beta": 110.52}, "sites": [["Mg", "4i", 0.339, 0, 0.1991], ["Pt", "4i", 0.3662, 0, 0.7916], ["Ga", "2a", 0, 0, 0], ["Ga", "4i", 0.1281, 0, 0.4572]]}}, "values": {"formation_energy_eV_per_atom": -0.695, "energy_above_hull_meV_per_atom": 5, "cohesive_energy_eV_per_atom": 4.02, "band_gap_eV": 0.0, "states_at_fermi_level_per_eV_per_atom": 0.25, "unenhanced_sommerfeld_coefficient_mJ_per_K2_per_mol_of_atoms": 0.59, "density_g_per_cm3": 9.01, "volume_Å3_per_atom": 17.05, "magnetic_order": "none", "formation_energy_with_spin_orbit_eV_per_atom": -0.68, "band_gap_with_spin_orbit_eV": 0.0, "states_at_fermi_level_with_spin_orbit_per_eV_per_atom": 0.25, "dimensions_of_bonding": 3, "is_polar": false, "nearest_neighbours_Å": {"Pt–Ga": 2.53, "Mg–Pt": 2.73}, "neighbours": {"Mg": "4 Pt (1 at 2.73, 2 at 2.82 and 1 at 2.84 Å), 8 Ga at 2.97 to 3.33 Å and 2 Mg at 3.30 Å", "Pt": "5 Ga (3 at 2.53 and 2 at 2.64 Å), 4 Mg (1 at 2.73, 2 at 2.82 and 1 at 2.84 Å) and 1 Pt at 3.00 Å", "Ga1": "4 Pt at 2.53 Å, 2 Ga at 2.87 Å and 6 Mg (2 at 2.97 and 4 at 3.11 Å)", "Ga2": "3 Pt (1 at 2.53 and 2 at 2.64 Å), 4 Ga (1 at 2.68, 1 at 2.87 and 2 at 2.94 Å) and 5 Mg (2 at 3.01, 1 at 3.06 and 2 at 3.33 Å)"}, "lowest_mixture_of_other_formulas": [{"formula": "MgPtGa2", "space_group": "Cmcm", "share_of_atoms": 0.571, "formation_energy_eV_per_atom": -0.637, "structure_is_from": "OQMD"}, {"formula": "MgPtGa", "space_group": "Pnma", "share_of_atoms": 0.429, "formation_energy_eV_per_atom": -0.782, "structure_is_by_analogy": true}], "energy_above_that_mixture_meV_per_atom": 5}, "notes_on_the_results": {"notes": ["The relaxed crystal is itself among the listed phases, one from Alexandria.", "No moments survive from a start with parallel spins."]}, "run_times": {"relaxation_and_ground_state": ["The learned potential PET-MAD, first guess at the structure, which DFT may not use (7 atoms): 13 s on 4 vCPUs (AMD EPYC).", "Our DFT code, r²SCAN single point, 3 runs (7 atoms): from 11 s (288 k-points, light settings) to 17 s (288 k-points, spin-polarised, light settings) on 4 vCPUs (AMD EPYC), summing to 41 s.", "Our DFT code, r²SCAN single point (7 atoms, 800 k-points): 9 s on 16 vCPUs (AMD EPYC).", "Our DFT code, r²SCAN relaxation, 2 runs (7 atoms): 12 s (324 k-points, 7 steps) and 17 s (800 k-points, 6 steps) on 16 vCPUs (AMD EPYC).", "Our DFT code, r²SCAN single point with band energies (7 atoms, 400 k-points, bands at 482 k-points): 15 s on 16 vCPUs (AMD EPYC).", "Our DFT code, r²SCAN single point with density of states (7 atoms, 196 k-points, 1,568-point k-mesh for the density of states): 8 s on 16 vCPUs (AMD EPYC).", "Our DFT code, r²SCAN+SOC single point with density of states (7 atoms, 196 k-points, 1,568-point k-mesh for the density of states): 28 s on 16 vCPUs (AMD EPYC).", "Together these used 27 vCPU-minutes."]}}